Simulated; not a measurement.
{"formula": "KHgMnBr6", "space_group": "P-31c", "property": "relaxed structure and formation energy", "method": {"name": "r²SCAN+U+rVV10 (U = 1.7 eV on Mn)", "program": "dft", "known_error": "On oxides and halides with a U in our tests, it missed measured formation enthalpies by 0.03 eV per atom and volumes by 2% on average. Its competing phases and elements may have used any of our builds. Put on one zero, their energies agreed within 0.13 meV per atom in nine of ten, but about one magnetic run in fifty ended in another state."}, "notes": ["A learned potential took the relaxation's first steps, and DFT finished it. No distortion of lower symmetry was looked for, except any that an order of spins or orbitals brings, so the crystal may be unstable against one.", "The values with spin–orbit coupling rest on a further run, with no atom moved and the spins started along c. All the others leave it out.", "The hull is built from a list of measured and predicted phases of these elements, in the same method. Most of those were relaxed by a learned potential and then loosely by DFT, which in a few left the potential's cell as it was.", "The energies of the metals with a U, and of O₂, F₂ and Cl₂, each have a shift that is fitted to measured formation enthalpies.", "The states at the Fermi level are averaged over about 0.1 eV.", "The formation energy is relative to bcc K, solid Hg, Mn's fitted energy and solid Br₂.", "Our list of phases has no other structure of this formula, so none was compared.", "r²SCAN+U+rVV10 can choose the wrong magnetic order, or give one to a crystal that really has none."], "caution": "Some of these results are doubtful; see the notes after them.", "values": {"formation_energy_eV_per_atom": -0.963, "energy_above_hull_meV_per_atom": 95, "band_gap_eV": 0.0, "states_at_fermi_level_per_eV_per_atom": 0.65, "unenhanced_sommerfeld_coefficient_mJ_per_K2_per_mol_of_atoms": 1.53, "density_g_per_cm3": 4.43, "volume_Å3_per_atom": 32.26, "magnetic_order": "ferromagnetic", "kind_of_order_is_decided_in_this_method": false, "net_moment_μB_per_formula_unit": 4.0, "formation_energy_with_spin_orbit_eV_per_atom": -0.96, "band_gap_with_spin_orbit_eV": 0.0, "states_at_fermi_level_with_spin_orbit_per_eV_per_atom": 0.59, "dimensions_of_bonding": 3, "is_polar": false, "nearest_neighbours_Å": {"Mn–Br": 2.6, "Hg–Br": 2.79, "K–Br": 3.23}, "neighbours": {"K": "6 Br at 3.23 Å [KBr₆ octahedron]", "Hg": "6 Br at 2.79 Å [HgBr₆ octahedron, angles 80 to 98°]", "Mn": "6 Br at 2.60 Å [MnBr₆ octahedron, angles 87 to 99°]", "Br": "1 Mn at 2.60 Å, 1 Hg at 2.79 Å (Mn–Br–Hg 97°) and 1 K at 3.23 Å"}, "lowest_mixture_of_other_formulas": [{"formula": "HgBr2", "space_group": "Cmc2_1", "share_of_atoms": 0.333, "formation_energy_eV_per_atom": -0.542, "structure_is_from": "the Materials Project"}, {"formula": "KMnBr3", "space_group": "Pnma", "share_of_atoms": 0.278, "formation_energy_eV_per_atom": -1.572, "structure_is_from": "the Materials Project"}, {"formula": "KBr3", "space_group": "Pnma", "share_of_atoms": 0.222, "formation_energy_eV_per_atom": -1.036, "structure_is_by_analogy": true}, {"formula": "MnBr2", "space_group": "P-3m1", "share_of_atoms": 0.167, "formation_energy_eV_per_atom": -1.259, "structure_is_from": "the Materials Project"}], "energy_above_that_mixture_meV_per_atom": 95}, "structure": {"cell": {"a": 6.971, "c": 13.8}, "sites": [["K", "2b", 0, 0, 0], ["Hg", "2c", "1/3", "2/3", 0.25], ["Mn", "2d", "2/3", "1/3", 0.25], ["Br", "12i", 0.0205, 0.3857, 0.6366]], "relaxed_in": "r²SCAN+U+rVV10 (U = 1.7 eV on Mn)", "before_relaxation": {"source": "a calculated one from the Alexandria database", "space_group": "P-31c", "cell": {"a": 7.098, "c": 14.37}, "sites": [["K", "2b", 0, 0, 0], ["Hg", "2c", "1/3", "2/3", 0.25], ["Mn", "2d", "2/3", "1/3", 0.25], ["Br", "12i", 0.0299, 0.3889, 0.6436]]}}, "notes_on_the_results": {"notes": ["Through its 6 Br, Hg shares edges with 3 Mn. Through its 6 Br, Mn shares edges with 3 Hg. That count leaves out K.", "The magnetic order is undecided, since the lowest states are too close to rank with confidence.", "The Mn ions lie on a symmetry axis and, by a rough count from the net moment, may have their d level partly filled. Uniform strains that split it led to no clearly lower state, but no run started from a Jahn–Teller distortion that alternates from ion to ion. So r²SCAN+U+rVV10 could have missed a gap that needs such a distortion, or an order of the orbitals or charges.", "Occupations of the d shells' natural orbitals, out of 1 for each spin, with U = 1.7 eV on Mn: Mn, majority 1.00 × 3, 0.91 × 2 and minority 0.15 × 2, 0.04 × 2, 0.03.", "The electrons with a U may settle in several states, and this is the lowest that a search found in this cell.", "The crystal comes out as a metal with its U, which suits insulators: a U favours moments, and an order of charges or orbitals that would open a gap can be missed."]}, "run_times": {"relaxation_and_ground_state": ["The learned potential PET-OMat, first guess at the structure, which DFT may not use (18 atoms): 11 s on 4 vCPUs (Intel Xeon).", "r²SCAN+U+rVV10 single point, 19 runs (spin-polarised): from 5 s (18 atoms, 32 k-points, light settings) to 75 s (36 atoms, 98 k-points) on 16 vCPUs, summing to 9.6 min.", "r²SCAN+U+rVV10 single point, 2 runs (18 atoms, 12 k-points, spin-polarised, light settings): 22 to 24 s each on 4 vCPUs (Intel Xeon).", "r²SCAN+U+rVV10 search for the lowest filling of the orbitals, 2 runs (18 atoms, spin-polarised, light settings): 61 s (12 k-points) and 6.5 min (4 k-points) on 4 vCPUs (Intel Xeon).", "r²SCAN+U+rVV10 relaxation (18 atoms, 75 k-points, spin-polarised, 7 steps): 64 s on 16 vCPUs (Intel Xeon).", "r²SCAN+U+rVV10 single point with band energies, 2 runs (18 atoms, 196 k-points, spin-polarised): 45 s (bands at 28 k-points) and 81 s (bands at 69 k-points) on 16 vCPUs (Intel Xeon).", "r²SCAN+U+rVV10 single point with density of states (18 atoms, 48 k-points, 384-point k-mesh for the density of states, spin-polarised): 32 s on 16 vCPUs (Intel Xeon).", "r²SCAN+U+rVV10+SOC single point with density of states (18 atoms, 48 k-points, 384-point k-mesh for the density of states): 81 s on 16 vCPUs (Intel Xeon).", "Together these used 4.5 vCPU-hours."]}}